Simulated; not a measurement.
{"material": "amorphous Ge₄₂As₁₇Sb₁₀Te₃₁", "nominal_atomic_percent": {"As": 17.0, "Ge": 42.0, "Sb": 10.0, "Te": 31.0}, "how_its_cells_were_made": "A learned potential (a NEP) cooled 6 melts of about 100 atoms (starting temperature 1200 K) at 0.7 K/ps, under 0.3 GPa, and another, PET-MAD, annealed them. VASP, in r²SCAN+rVV10 without spin, then relaxed each glass's atoms and volume at 0 K. The melts were cooled under a load, which was chosen to bring six trial glasses near their measured densities. So fast a quench leaves more disorder than a real glass has, and the composition may really crystallise or unmix.", "cell": "Number 2 of 6. One cell's values scatter about the glass's.", "atoms_in_the_cell": {"As": 18, "Ge": 43, "Sb": 10, "Te": 32}, "structure": {"method": "A learned potential's quench, last relaxed in r²SCAN+rVV10 by our DFT code.", "cubic_cell_side_angstrom": 14.441, "positions_angstrom": {"As": [[5.59, 1.05, 4.53], [2.05, 1.75, 3.51], [6.54, 9.04, 11.96], [13.18, 1.6, 13.57], [0.63, 10.76, 12.93], [6.88, 12.26, 6.04], [9.57, 2.75, 4.63], [6.76, 4.28, 2.63], [13.51, 9.25, 14.05], [5.27, 5.12, 11.75], [7.84, 10.42, 3.01], [6.69, 3.56, 8.15], [12.27, 3.36, 12.08], [10.52, 3.66, 1.35], [7.92, 1.37, 8.07], [11.04, 14.15, 12.02], [14.31, 7.92, 7.19], [4.36, 5.56, 7.77]], "Ge": [[10.66, 1.87, 10.83], [8.42, 13.64, 4.54], [6.38, 13.61, 0.84], [1.38, 8.05, 5.12], [5.14, 13.44, 2.99], [0.55, 14.12, 6.24], [4.01, 9.51, 4.92], [8.35, 0.02, 2.12], [12.14, 1.81, 1.41], [14.43, 2.63, 2.35], [10.39, 4.45, 7.46], [7.16, 8.01, 2.93], [0.83, 2.71, 14.44], [7.92, 1.28, 5.61], [5.3, 14.38, 13.07], [8.03, 4.62, 4.68], [4.76, 9.59, 0.2], [9.6, 12.41, 10.99], [10.28, 2.11, 8.33], [4.1, 7.75, 8.76], [8.54, 2.52, 2.38], [1.64, 8.42, 8.79], [2.03, 4.8, 13.6], [8.94, 6.33, 10.52], [11.32, 10.37, 14.0], [12.0, 12.49, 0.57], [10.81, 14.16, 1.94], [4.96, 13.93, 6.34], [4.86, 7.46, 11.12], [3.77, 4.48, 9.86], [4.55, 3.24, 3.47], [7.28, 4.44, 10.41], [10.59, 7.56, 5.66], [1.55, 13.96, 8.57], [9.98, 10.07, 11.85], [10.23, 3.94, 13.38], [12.93, 13.52, 10.59], [1.0, 7.36, 10.96], [1.17, 7.8, 1.2], [13.8, 11.28, 10.94], [0.78, 4.94, 3.13], [12.15, 13.3, 8.25], [5.76, 11.24, 4.11]], "Sb": [[7.99, 5.66, 7.1], [5.18, 11.07, 10.77], [2.47, 13.58, 2.83], [1.07, 11.19, 8.9], [8.14, 8.9, 9.86], [0.05, 13.0, 14.29], [13.02, 7.43, 12.16], [14.34, 5.25, 7.32], [4.18, 14.07, 8.93], [11.52, 9.63, 4.04]], "Te": [[10.42, 8.88, 1.48], [4.91, 2.47, 0.92], [9.39, 6.47, 3.43], [10.99, 13.16, 4.33], [8.29, 2.47, 12.02], [7.09, 11.05, 0.48], [12.43, 1.17, 7.09], [1.93, 2.01, 6.09], [13.85, 11.63, 2.26], [1.24, 4.72, 10.58], [7.07, 13.19, 11.03], [4.3, 1.97, 10.47], [11.33, 5.8, 9.49], [2.94, 5.69, 1.75], [9.41, 6.4, 13.11], [9.27, 9.94, 5.69], [13.86, 7.23, 3.27], [5.89, 9.39, 7.8], [2.97, 9.82, 2.32], [12.19, 4.65, 5.5], [2.79, 0.77, 0.21], [0.58, 0.63, 10.75], [5.41, 7.2, 4.65], [2.85, 8.1, 12.69], [2.74, 12.52, 5.64], [13.94, 5.58, 14.26], [3.76, 12.2, 12.97], [9.68, 12.6, 8.38], [6.23, 7.32, 0.64], [2.11, 5.31, 5.45], [11.97, 9.63, 10.12], [13.45, 11.34, 7.0]]}}, "density": {"method": "The volume that VASP's r²SCAN+rVV10 gave after the learned potential's quench.", "known_error": "It was about 4% under the measured density in 32 chalcogenide glasses and films.", "g_per_cm3": 5.39}, "thermal_conductivity": {"method": "Calculated by the harmonic theory of Allen and Feldman, in r²SCAN+rVV10 without spin, by our plane-wave PAW DFT code. That relaxed the cell's atoms again at its volume, to 0.003 eV/Å, and found its force constants by perturbation theory, at 300 eV and Γ. They were interpolated to 4×4×4 wavevectors. The long-ranged forces of the Born charges are left out in this cell, where the filled and empty levels at that k-point, which may be a defect's, lie within 0.5 eV, and the levels there are smeared by 0.05 eV. A mode's diffusivity sums its couplings to the others by the heat flux, and we gave that sum's delta function a Gaussian's standard deviation of 0.37 meV, which is four spacings of the lower half of the modes. The modes have Bose–Einstein statistics, and the structure is frozen at every temperature. Anharmonicity, the long free paths of sound waves, any electrons' heat and a film's interfaces are left out.", "known_error": "It usually reads low, and it failed its check on changes. For about 35 chalcogenide glasses and films at room temperature, it gave a median of about 0.75 of the measured value, and 0.6 to 1.15 for eight in ten. Most bulk selenides read about 0.7, as did Ge₂Sb₂Te₅, the best-measured film, while one laboratory's films and two Te-rich glasses mostly read high. It followed the changes among bulk Ge–Ga–Se glasses, but among like tellurides it did worse than assuming none. Other temperatures are unchecked, and many such glasses soften or crystallise below 600 K.", "at_300_k_w_per_m_k": 0.171, "along_x_y_and_z_at_300_k_w_per_m_k": [0.17, 0.182, 0.161], "by_temperature_w_per_m_k": {"100 K": 0.156, "150 K": 0.165, "200 K": 0.168, "250 K": 0.17, "300 K": 0.171, "400 K": 0.172, "500 K": 0.172, "600 K": 0.173}}, "run_times": ["r²SCAN+rVV10 relaxation, perturbation theory and Allen–Feldman sums in our DFT code (103 atoms): 1,049 s on 16 vCPUs (AMD EPYC)."]}